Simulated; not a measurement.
{"formula": "AuInO2", "space_group": "R-3m", "property": "band gap under pressure", "method": {"name": "r²SCAN, from cells of slightly less and more volume with the shape and atoms relaxed, at 0 K", "program": "dft", "known_error": "In our tests of r²SCAN on nine mostly stiff crystals without moments, the gap's dE/d ln V was on average 1.0 eV from the measured one and its dE/dP 7 meV per GPa, though a soft crystal's error per GPa can be many times that."}, "notes": ["The slopes leave out spin–orbit coupling, which can change them.", "The remaining notes are on the crystal's structure and ground state.", "The gap of an oxide of Zn, Cd, In or tetravalent Sn in r²SCAN is often half the real one."], "values": {"gap_slope_with_pressure_meV_per_GPa": 9.7, "gap_slope_with_log_volume_eV": -1.28, "least_direct_gap_slope_with_log_volume_eV": -3.48, "hydrostatic_bulk_modulus_GPa": 132}, "structure": {"cell": {"a": 3.32, "c": 18.549}, "sites": [["Au", "3a", 0, 0, 0], ["In", "3b", 0, 0, 0.5], ["O", "6c", 0, 0, 0.1105]], "relaxed_in": "r²SCAN", "starting_structure": "a calculated one from the Open Quantum Materials Database"}, "ground_state": {"method": "r²SCAN", "program": "dft", "energy_above_hull_meV_per_atom": 26, "band_gap_eV": 0.27, "band_gap_with_spin_orbit_eV": 0.2, "magnetic_order": "none"}, "notes_on_the_results": {"notes": ["With 1% less and more volume (steps of 0.01 in ln V), and the shape and atoms relaxed, the pressure changes by +1.35 and −1.29 GPa, which is a bulk modulus of 132 GPa. Each 1% of volume changes a by 0.46% and c by 0.08%.", "The r²SCAN gap changes by +13 meV when squeezed and by −13 meV when stretched, so dE/d ln V is −1.28 eV and dE/dP is 9.7 meV per GPa.", "The least direct gap changes by +35 meV when squeezed and by −35 meV when stretched, so its dE/d ln V is −3.48 eV and its dE/dP is 26.4 meV per GPa."]}, "run_times": {"this_property": ["r²SCAN relaxation in a fixed cell, 5 runs (4 atoms, 722 k-points): from 7 s (1 step) to 13 s (3 steps) on 4 vCPUs (AMD EPYC), summing to 47 s.", "r²SCAN single point with band energies, 3 runs (4 atoms, 400 k-points, bands at 214 k-points): 8 to 9 s each on 4 vCPUs (AMD EPYC), summing to 26 s.", "Together these used 4.9 vCPU-minutes."]}}